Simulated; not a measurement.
{"formula": "PtCrSnO6", "space_group": "P4_2nm", "property": "band gap", "method": {"name": "HSE06, without phonons or spin–orbit coupling, but for the values that name the coupling", "program": "dft", "known_error": "In our tests on 44 magnetic insulators of 3d metals, HSE06 missed the measured gap, mostly an edge of absorption, by 0.7 eV on average, and was usually too wide."}, "notes": ["The least direct gap is taken within one spin.", "HSE06's band edges were sought on its k-mesh, at points where the ground state's bands lie at or near their edges, and where its own levels pointed to a narrower gap. So a place that symmetry doesn't fix is usually taken from those bands, and is only rough.", "HSE06 can hold up moments and open a false gap in a compound that is really a metal, as many with one d electron or a mixed valence are.", "That is with the moments along c, and is only an estimate, since a magnet's band edges may be other states in the two methods.", "Coordinates of k are in the reciprocal axes of the conventional cell.", "The remaining notes are on the crystal's structure and ground state.", "r²SCAN can choose the wrong magnetic order, or give one to a crystal that really has none."], "structure": {"cell": {"a": 4.569, "c": 9.321}, "sites": [["Pt", "2a", 0, 0, 0], ["Cr", "2a", 0, 0, 0.3354], ["Sn", "2a", 0, 0, 0.6662], ["O", "4c", 0.185, 0.185, 0.1726], ["O", "4c", 0.2026, 0.2026, 0.8363], ["O", "4c", 0.1931, 0.1931, 0.4937]], "relaxed_in": "r²SCAN", "starting_structure": "a calculated one from the Alexandria database"}, "values": {"band_gap_eV": 1.58, "gap_type": "indirect", "valence_top_at": "A", "conduction_bottom_at": "R", "least_direct_gap_eV": 1.64, "least_direct_gap_at": "near k = (0.5, 0.18, 0.5)", "band_gap_with_spin_orbit_eV": 1.57}, "ground_state": {"method": "r²SCAN", "program": "dft", "energy_above_hull_meV_per_atom": 46, "band_gap_eV": 0.17, "band_gap_with_spin_orbit_eV": 0.16, "magnetic_order": "ferromagnetic"}, "notes_on_the_results": {"notes": ["Both edges belong to the majority spin.", "The gap with spin–orbit coupling is HSE06's, less the 0.01 eV that the coupling takes from the gap in r²SCAN on this structure.", "The coupling changes the ground state's gap, and its direct gaps on average, by so little that the bands are taken not to be inverted by it."]}, "run_times": {"this_property": ["HSE06 single point with band energies (18 atoms, 75 k-points, bands at 10 k-points, spin-polarised): 81 s on 16 vCPUs (AMD EPYC)."]}}